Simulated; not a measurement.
{"formula": "Rh3GaAl2", "space_group": "P4/mmm", "property": "relaxed structure and formation energy", "method": {"name": "r²SCAN", "program": "dft", "known_error": "On alloys and other crystals with few anions or none in our tests, it missed measured formation enthalpies by 0.05 eV per atom and volumes by 1.5% on average. Its competing phases and elements may have used one too. Put on one zero, their energies agreed within 0.13 meV per atom in nine of ten, but about one magnetic run in fifty ended in another state."}, "notes": ["A learned potential took the relaxation's first steps, and DFT finished it. No distortion of lower symmetry was looked for, except any that an order of spins or orbitals brings, so the crystal may be unstable against one.", "The hull is built from a list of measured and predicted phases of these elements, in the same method. Most of those were relaxed by a learned potential and then loosely by DFT, which in a few left the potential's cell as it was.", "In our tests the cohesive energies of 22 transition metals missed by 0.4 eV per atom on average, and a compound carries its elements' errors in proportion.", "The states at the Fermi level are averaged over about 0.1 eV.", "A label such as Rh1 counts that element's sites, in the structure's order.", "The formation energy is relative to fcc Rh, α-Ga and fcc Al.", "Our list of phases has no other structure of this formula, so none was compared."], "structure": {"cell": {"a": 2.986, "c": 8.952}, "sites": [["Rh", "1a", 0, 0, 0], ["Rh", "2g", 0, 0, 0.3322], ["Ga", "1d", 0.5, 0.5, 0.5], ["Al", "2h", 0.5, 0.5, 0.1657]], "relaxed_in": "r²SCAN", "before_relaxation": {"source": "a calculated one from the Open Quantum Materials Database", "space_group": "P4/mmm", "cell": {"a": 3.015, "c": 9.036}, "sites": [["Rh", "1a", 0, 0, 0], ["Rh", "2g", 0, 0, 0.3315], ["Ga", "1d", 0.5, 0.5, 0.5], ["Al", "2h", 0.5, 0.5, 0.1654]]}}, "values": {"formation_energy_eV_per_atom": -1.02, "energy_above_hull_meV_per_atom": 0, "cohesive_energy_eV_per_atom": 5.41, "band_gap_eV": 0.0, "states_at_fermi_level_per_eV_per_atom": 0.24, "unenhanced_sommerfeld_coefficient_mJ_per_K2_per_mol_of_atoms": 0.57, "density_g_per_cm3": 9.0, "volume_Å3_per_atom": 13.3, "magnetic_order": "none", "dimensions_of_bonding": 3, "is_polar": false, "nearest_neighbours_Å": {"Rh–Al": 2.58, "Rh–Ga": 2.59}, "neighbours": {"Rh1": "8 Al at 2.58 Å and 6 Rh (2 at 2.97 and 4 at 2.99 Å)", "Rh2": "4 Al at 2.58 Å, 4 Ga at 2.59 Å and 6 Rh (1 at 2.97, 4 at 2.99 and 1 at 3.00 Å)", "Ga": "8 Rh at 2.59 Å, 4 Ga at 2.99 Å and 2 Al at 2.99 Å", "Al": "8 Rh at 2.58 Å, 5 Al (1 at 2.97 and 4 at 2.99 Å) and 1 Ga at 2.99 Å"}, "lowest_mixture_of_other_formulas": [{"formula": "Rh2GaAl", "space_group": "P4/mmm", "share_of_atoms": 0.667, "formation_energy_eV_per_atom": -0.947, "structure_is_by_analogy": true}, {"formula": "RhAl", "space_group": "Pm-3m", "share_of_atoms": 0.333, "formation_energy_eV_per_atom": -1.167, "structure_is_from": "the Materials Project"}], "energy_above_that_mixture_meV_per_atom": 0}, "notes_on_the_results": {"notes": ["The relaxed crystal is itself among the listed phases, one from OQMD.", "No lower state came from starting with parallel spins.", "Its electrons could fill whole bands, but these overlap the next by at least 1.53 eV."]}, "run_times": {"relaxation_and_ground_state": ["The learned potential PET-MAD, first guess at the structure, which DFT may not use (6 atoms): 13 s on 4 vCPUs (AMD EPYC).", "r²SCAN single point, 5 runs (6 atoms): from 6 s (392 k-points, light settings) to 10 s (1,152 k-points) on 4 vCPUs (AMD EPYC), summing to 42 s.", "r²SCAN relaxation (6 atoms, 486 k-points, 4 steps): 10 s on 4 vCPUs (AMD EPYC).", "r²SCAN single point with band energies (6 atoms, 588 k-points, bands at 247 k-points): 13 s on 4 vCPUs (AMD EPYC).", "Together these used 5.2 vCPU-minutes."]}}